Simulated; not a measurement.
{"formula": "MoSeS", "space_group": "R3m", "property": "point defect", "of": {"defect": "F on Se's site"}, "method": {"name": "HSE06 supercell at one k-point, with the atoms held where r²SCAN+rVV10 left them after a search in PBEsol, and corrected for its size", "program": "VASP 6.6.1, with our DFT code for the band gap and the permittivities, our DFT code for the step to the valence-band top, our DFT code for the search for higher spins, and pydefect 0.10.1 for the correction", "known_error": "Twenty donors' levels were 0.13 eV from measured ones on average, but the eight deeper than 0.1 eV were 0.3 off and the worst 1.2. Any check of this hybrid's levels against measurement, here or in the notes, used r²SCAN's step from the supercell's highest filled level to the valence-band top. None was repeated with the hybrid's own step, which is used here. That step is calculated in our DFT code, and is taken to be the same in VASP."}, "notes": ["Charges from +1 to −1 were calculated, in a supercell of 48 atoms whose images lie 9.8 Å apart. There, at one mean-value k-point, away from Γ, VASP relaxed nine defect structures with PBEsol, and then, with r²SCAN+rVV10, the best at each charge that the defect held. A relaxation stops, often at its first step in the second functional, once it is predicted to gain under 4 meV more in the first or 8 meV in the second, and that gain is counted. One that runs out of steps may have up to 50 meV left. The size correction (after Kumagai and Oba) uses a static permittivity of 6.6 to 16.0 by axis.", "Only the nearest neighbours are listed, so longer bonds may be left out."], "caution": "The crystal's structure or ground state is in some doubt; see the notes after the results.", "values": {"host_band_gap_eV": 1.37, "stable_charges": [1, 0, -1], "transition_levels": [{"charges": "+1/0", "above_valence_band_eV": 0.56, "below_conduction_band_eV": 0.81}, {"charges": "0/-1", "above_valence_band_eV": 1.24, "below_conduction_band_eV": 0.13}]}, "structure": {"cell": {"a": 3.24, "c": 19.014}, "sites": [["Mo", "3a", 0, 0, 0], ["Se", "3a", 0, 0, 0.4223], ["S", "3a", 0, 0, 0.2534]], "relaxed_in": "r²SCAN+rVV10", "starting_structure": "a calculated one from the Open Quantum Materials Database"}, "ground_state": {"method": "r²SCAN+rVV10", "program": "our DFT code", "energy_above_hull_meV_per_atom": 7, "magnetic_order": "none"}, "notes_on_the_results": {"notes": ["VASP then ran HSE06 on four of the defect's structures and on the perfect cell, with the atoms held. Those are the states that were stable in r²SCAN or might become so, and the hybrid hasn't tested any other charge. The valence-band top is the perfect cell's highest level, moved by HSE06's own step from its k-point to the true top, and the gap of 1.4 eV is HSE06's by our DFT code. The step from the perfect cell's highest filled level to the valence-band top is 0.53 eV, by two HSE06 runs in our DFT code on r²SCAN+rVV10's structures: the perfect supercell at its one k-point, and the crystal's own cell on a k-mesh. Having only one k-point shifts that level, usually downwards through the exact exchange, and counting the step from it cancels that error.", "As the Fermi level rises through the gap, the defect's charge goes from +1 to 0, then −1. (+1/0) lies 0.56 eV above the valence-band top and 0.81 eV below the conduction-band bottom. (0/−1) lies 1.24 eV above the valence-band top and 0.13 eV below the conduction-band bottom.", "Counting from the valence-band top, the study from r²SCAN+rVV10's energies, in the same gap, has (+1/0) at 0.66 eV; (0/−1) at 1.17 eV.", "At a charge of +1, it has 3 Mo at 2.21 Å, where Se had 3 Mo at 2.52 Å, and lies 0.5 Å off the site. At a charge of 0, with one unpaired electron and 68% of the atoms' spin on one Mo, it has 3 Mo at 2.16 to 2.64 Å, where Se had 3 Mo at 2.52 Å, and lies 0.5 Å off the site. At a charge of −1, it has 2 Mo at 2.17 Å, where Se had 3 Mo at 2.52 Å (of which 1 Mo is now 2.92 Å away), and lies 0.5 Å off the site.", "Where a closed shell's last filled and first empty orbitals lay close in energy and were at least partly localised, our DFT code relaxed it in r²SCAN+rVV10 both without spin and as a triplet. For the charge of −1, where they lay 0.54 eV apart, the triplet lies 0.26 eV higher than the closed shell once the spread carriers have moved with the band edges (0.07 eV higher before). So the spin at −1 is unsure in r²SCAN+rVV10. Our DFT code then ran HSE06 on both spins, each held at its own structure in r²SCAN+rVV10. In HSE06 the triplet at −1 is 0.13 eV higher than the closed shell. That is too near for HSE06 to settle the spin. At the closed shell's structure instead, the triplet lies 0.24 eV higher than the closed shell. No state with opposed spins and no net moment was sought.", "The remaining notes are on the crystal's structure and ground state.", "At its size, the gap in r²SCAN+rVV10 is typically 20 to 40% too narrow, by our tests, and can be under half the real one."]}, "run_times": {"this_property": ["Our DFT code, r²SCAN single point, 2 runs (3 atoms): 4 s (196 k-points) and 4 s (722 k-points) on 4 vCPUs (AMD EPYC).", "Our DFT code, r²SCAN single point with band energies, 3 runs (3 atoms): from 3 s (196 k-points, bands at 37 k-points) to 7 s (432 k-points, bands at 4 k-points) on 4 vCPUs (AMD EPYC), summing to 15 s.", "Our DFT code, HSE06 single point with band energies (3 atoms, 432 k-points, bands at 3 k-points): 31 s on 16 vCPUs (AMD EPYC).", "Our DFT code, r²SCAN DFPT Γ-point phonons, permittivity and Born charges with their ground state (3 atoms, 338 k-points, further k-points of its own for the field's response): 37 s on 4 vCPUs (AMD EPYC).", "pydefect, finite-size charge corrections, 16 runs: 2 to 5 s each on 4 vCPUs, summing to 44 s.", "Our DFT code, r²SCAN+rVV10 relaxation of a supercell's atoms, to compare its spins, 2 runs (48 atoms, 1 k-point): 63 s (2 steps) and 3.2 min (spin-polarised, 3 steps) on 4 vCPUs (Intel Xeon).", "Our DFT code, HSE06 single point of a supercell, to compare its spins, 3 runs (48 atoms, 1 k-point): from 4.0 min to 14 min (spin-polarised) on 4 vCPUs (Intel Xeon), summing to 26 min.", "Our DFT code, HSE06 single point of the perfect supercell for the step to the valence-band top (48 atoms, 1 k-point): 23 s on 16 vCPUs (Intel Xeon).", "Our DFT code, HSE06 single point with band edges for the step to the valence-band top (3 atoms, 324 k-points): 22 s on 16 vCPUs (Intel Xeon).", "Its runs, timed or not, include those on the perfect crystal, and the semilocal search for the defect's structures."]}}